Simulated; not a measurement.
{"film": "amorphous SiBCN with 8% H", "guest": "Cr", "charge": "0", "method": "Plane-wave PAW DFT in our DFT code, at Γ, in fixed periodic cells with one added atom of the guest. Many starts were proposed by a learned potential, and r²SCAN found every structure here, with a cutoff of 330 eV, coarse grids and a held total spin. Energies are single points at those structures, with a free spin and the program's search for lower electronic states, in r²SCAN, r²SCAN+rVV10 and PBEsol at 570 eV, and in HSE06 and DD-PBE0 at 510 eV. (The cutoffs are smooth, and the program's warnings quote their upper ends, 10% higher.) Another method may prefer another site, spin or path than r²SCAN's. DD-PBE0 is PBE0 with 1/ε∞ of exact exchange, here 0.27. A full shell with a wide gap was tested for a magnetic state only in r²SCAN. There is no spin–orbit coupling, and no thermal or zero-point term. A cell's highest filled and lowest empty Kohn–Sham levels are given where they lie at the guest, shifted for its images, which can put them outside the gap.", "cells": "The film is modelled by 5 periodic cells, with no surface, which were chosen from 12 for a low energy and a wide gap. Each was built from chosen groups, with no dangling bond, by Wooten, Winer and Weaire's bond switching on our own rough springs, at a chosen 2.3 g/cm³, so its chemistry is assumed, and a deposited film has more defects. The learned potential PET-MAD-S 1.6 then relaxed each, with or without a brief anneal, and kept whichever of 20 or more local disturbances lowered it, and r²SCAN+rVV10 relaxed it to zero stress. This record uses 3 of them. Once relaxed, the first has a threefold Si, a twofold B and two threefold C, and the second a twofold N.", "check_against_measurements": "This film and charge haven't been checked. In the method's main check, which it missed, singly charged ions' barriers in SiO₂ and As₂Se₃ were about a quarter too low. Six looser comparisons were from 56% too low to 31% too high, and four disputed or doubtful measurements were missed by factors of 2 to 9.", "known_errors": "Cells' barriers scatter by a median 21% of their mean. A missed chain leaves a barrier too high, and a missed site too low. Searched twice as hard from another seed, 11 barriers under 2.8 eV moved by a mean of 7% (37% at worst). Higher ones are usually too high: 11 moved by a mean of 12% (39% at worst), mostly downwards. The RPA, at r²SCAN's structures, differed from 113 full shells' barriers by a mean of 4%, and VASP's r²SCAN from 14 barriers by 1%. In cells four times as large, 9 barriers at charge +1 moved by a mean of 1.4%, and 3 other saddles weren't found again. Real films have rarer and deeper traps, and other defects, than a few small cells do.", "film_alone": {"atoms_in_a_cell": {"Si": 28, "B": 24, "N": 54, "C": 8, "H": 10}, "density_g_per_cm3": 2.4, "r²SCAN_permittivity_at_Γ_as_a_median_of_three_cells": {"static": 6.78, "optical": 3.76}, "gap_at_Γ_eV": {"r²SCAN": 2.57, "r²SCAN+rVV10": 2.55, "PBEsol": 2.1, "HSE06": 3.32, "DD-PBE0": 4.23}, "flaws_summed_over_these_cells": {"Si with 3 bonds": 1, "Si with 5 bonds": 1, "B with 2 bonds": 1, "N with 4 bonds": 4, "C with 3 bonds": 2, "N with 2 bonds": 1, "B with 4 bonds": 2}}, "definitions": "A cell's barrier is the highest top on the lowest chain of hops found that takes the guest from its lowest site to a site at least 10 Å away, and counts from the lowest site. The search, in r²SCAN, pulled the guest from the low sites in many directions, ran elastic bands between some of them, converged the saddles that mattered, and relaxed to both sides of each. The other methods were run only at the first site and r²SCAN's one or two highest tops, so they can miss their own highest. It's that atom's own barrier, with no field and no other defect. The charge is the whole cell's, and the barrier has no correction for its images. The film's strain energy is that of its atoms as they stand, with the guest taken away, over the untouched film. Its lasting change compares the last site with the first, each emptied and relaxed. Two of the film's atoms count as bonded up to 0.33 Å over their covalent radii's sum, unless both are Si, Ge, B or P and they share two or more N, O or C neighbours. A bond is listed as broken or made only if their distance also changes by over 0.5 Å, and a metal's contacts with metals, Si or Ge aren't listed.", "this_charge's_mean_energy_over_the_stablest_at_mid-gap_eV": {"r²SCAN": 0.0, "HSE06": 0.0}, "methods_spread_percent_of_r²SCAN's": 10, "methods_agree_on_the_cells'_order": true, "rates": {"about": "log₁₀ of the rate a second of such a move, from each method's mean barrier, with an assumed prefactor of 10¹³ a second, no field, and the film and the charge unchanged. An error of 0.2 eV is 1.5 powers of ten at 400 °C.", "100 °C": {"r²SCAN": -24.4, "r²SCAN+rVV10": -24.8, "PBEsol": -27.8, "HSE06": -24.0, "DD-PBE0": -24.1, "r²SCAN's_slowest_and_fastest_cells": [-37.7, -13.6]}, "400 °C": {"r²SCAN": -7.7, "r²SCAN+rVV10": -8.0, "PBEsol": -9.6, "HSE06": -7.5, "DD-PBE0": -7.6, "r²SCAN's_slowest_and_fastest_cells": [-15.1, -1.7]}}, "by_cell": {"cell 1": {"search": "7 paths that a learned potential proposed, 726 pulls (202 of them drawing together atoms of the film that had lost a bond) and 11 bands met 211 sites and 58 converged saddles, in 29,372 force calls, of which the last 14,208 gained little or nothing.", "r²SCAN": {"lowest_site": {"film's_bonds_changed": {"broken": {"Si–N": 4, "B–C": 1, "N–H": 1}, "made": {"Si–C": 1, "Si–N": 2, "B–N": 1, "N–H": 1}}, "neighbours_Å": "N 2.01, N 2.02, N 2.10, N 2.16, N 2.33, Si 2.63", "guest's_Bader_charge_e": 1.52, "cell's_moment_μB": 4.0, "guest's_Hirshfeld_moment_μB": 2.95, "film's_strain_energy_eV": 4.56}, "highest_top": {"distance_from_the_lowest_site_Å": 4.1, "film's_bonds_changed_since_then": {"made": {"Si–N": 1}}, "neighbours_Å": "N 1.96, N 2.02, B 2.14, N 2.25, N 2.29", "guest's_Bader_charge_e": 1.28, "cell's_moment_μB": 4.0, "guest's_Hirshfeld_moment_μB": 3.4, "highest_filled_level": {"over_the_film's_valence_edge_eV": 1.0, "share_on_the_guest": 0.58}, "lowest_empty_level": {"over_the_film's_valence_edge_eV": 2.07, "share_on_the_guest": 0.6}, "film's_strain_energy_eV": 4.08, "atoms_within_3.6_Å_of_the_guest_xyz": "N -0.67 -1.84 0.08; N -1.92 0.20 -0.61; B 1.70 0.60 1.15; N 0.28 -0.57 -2.16; N 1.29 -0.72 1.75; B -2.08 -1.15 -0.01; N 2.30 0.70 -0.14; H -0.53 -2.31 -0.84; N 0.99 1.85 1.48; Si 0.95 -2.32 0.86; Si -1.29 0.03 -2.35; B 2.03 1.89 -0.96; B -3.07 1.08 -0.33; Si 1.76 -0.09 -2.81; N 1.82 1.62 -2.33; N 2.11 -2.69 -0.32; B 1.19 3.16 0.86; B 1.30 -0.56 3.28"}, "hops": [{"top_eV": 3.52, "neighbours_at_the_top_Å": "N 1.89, N 2.06, N 2.08, N 2.22, Si 2.34, N 2.51", "next_site_eV": 3.13, "neighbours_there_Å": "N 1.94, N 2.03, N 2.11, B 2.16, N 2.26, N 2.29, Si 2.46", "guest_moves_Å": 3.7, "film's_largest_move_Å": 1.4}, {"top_eV": 3.76, "neighbours_at_the_top_Å": "N 1.96, N 2.02, B 2.14, N 2.25, N 2.29", "next_site_eV": 1.74, "neighbours_there_Å": "N 1.93, N 2.02, N 2.13, B 2.18, N 2.21", "guest_moves_Å": 1.6, "film's_largest_move_Å": 2.0}, {"top_eV": 2.7, "neighbours_at_the_top_Å": "N 1.96, N 2.07, B 2.73, Si 2.83", "next_site_eV": 2.29, "neighbours_there_Å": "N 2.07, N 2.09, B 2.31, N 2.56, B 2.59, N 2.70", "guest_moves_Å": 1.9, "film's_largest_move_Å": 0.3}, {"top_eV": 3.36, "neighbours_at_the_top_Å": "N 1.94, C 2.12, B 2.28, N 2.30, N 2.36, N 2.58", "next_site_eV": 2.67, "neighbours_there_Å": "N 1.93, N 2.15, N 2.22, C 2.28, B 2.42", "guest_moves_Å": 3.2, "film's_largest_move_Å": 1.0, "lesser_sites_passed": 1}, {"top_eV": 3.08, "neighbours_at_the_top_Å": "N 1.94, N 2.15, N 2.19, C 2.28, B 2.42", "next_site_eV": 2.28, "neighbours_there_Å": "N 1.85, N 2.17, N 2.24, C 2.32, B 2.36, B 2.42", "guest_moves_Å": 0.0, "film's_largest_move_Å": 1.6, "lesser_sites_passed": 1}, {"top_eV": 3.28, "top_is": "the highest point of a pull or a band, as no saddle converged", "neighbours_at_the_top_Å": "N 1.80, N 2.17, B 2.29, N 2.49, N 2.50, N 2.52", "next_site_eV": 2.73, "neighbours_there_Å": "N 1.84, N 2.12, N 2.19, N 2.42, Si 2.46, B 2.53, N 2.64", "guest_moves_Å": 0.8, "film's_largest_move_Å": 0.4}], "film's_bonds_changed_at_the_end": {"broken": {"N–H": 1}, "made": {"N–H": 1}}, "lasting_change_in_the_film_eV": 0.67}}, "cell 2": {"search": "299 pulls and 15 bands met 78 sites and 28 converged saddles, in 12,667 force calls, of which the last 3,852 gained little or nothing.", "r²SCAN": {"lowest_site": {"film's_bonds_changed": {"broken": {"Si–N": 1, "B–C": 1, "B–N": 1, "N–H": 1}, "made": {"B–N": 3, "B–H": 1}}, "neighbours_Å": "H 1.77, N 2.01, N 2.14, N 2.14", "guest's_Bader_charge_e": 1.3, "cell's_moment_μB": 4.0, "guest's_Hirshfeld_moment_μB": 3.62, "film's_strain_energy_eV": 1.57, "atoms_within_3.6_Å_of_the_guest_xyz": "H 0.06 -1.52 0.91; N -1.23 -1.15 -1.10; N 1.30 0.23 1.68; N -0.54 1.89 -0.85; B 1.20 -1.32 1.38; H 0.00 2.08 -1.70; N 2.23 -1.61 0.27; Si -2.64 -1.13 -0.13; B 0.62 1.14 2.63; B -0.42 2.90 0.24; N -2.96 0.54 -0.10; Si -2.25 1.58 -1.27; N -1.41 2.65 1.28; Si 2.41 1.63 1.48; Si -1.70 -0.82 -2.69; N 2.49 2.36 -0.09; N -2.61 -1.79 1.50; B -1.55 0.08 3.19; N -0.59 1.11 3.37"}, "highest_top": {"distance_from_the_lowest_site_Å": 7.1, "film's_bonds_changed_since_then": {"broken": {"B–N": 1}, "made": {"Si–N": 1}}, "neighbours_Å": "N 2.18", "guest's_Bader_charge_e": 0.82, "cell's_moment_μB": 4.0, "guest's_Hirshfeld_moment_μB": 4.69, "highest_filled_level": {"over_the_film's_valence_edge_eV": 0.68, "share_on_the_guest": 0.81}, "film's_strain_energy_eV": -0.01, "atoms_within_3.6_Å_of_the_guest_xyz": "N -0.90 0.02 -1.99; N 1.17 -1.31 2.25; B -1.70 -1.23 -2.03; N -1.72 2.16 -1.11; H -2.82 -0.98 -0.22; B -2.02 1.06 -2.00; H 2.21 -1.81 -1.17; N 0.52 1.61 2.66; N 2.02 -2.44 -0.40; H -0.48 1.58 2.87; N -2.75 -1.47 -1.10; Si 1.45 0.20 3.13; Si 2.49 -2.10 1.27; Si 0.15 0.29 -3.51"}, "hops": [{"top_eV": 1.72, "neighbours_at_the_top_Å": "H 1.69, N 1.87, N 2.02, Si 2.51", "next_site_eV": 0.17, "neighbours_there_Å": "H 2.05, N 2.08, N 2.20, N 2.36", "guest_moves_Å": 3.1, "film's_largest_move_Å": 1.4, "lesser_sites_passed": 1}, {"top_eV": 1.87, "neighbours_at_the_top_Å": "N 2.17, N 2.29, N 2.66", "next_site_eV": 1.44, "neighbours_there_Å": "N 2.18, N 2.21", "guest_moves_Å": 3.8, "film's_largest_move_Å": 1.4, "lesser_sites_passed": 3}, {"neighbours_at_the_top_Å": "N 2.18", "next_site_eV": 1.43, "neighbours_there_Å": "N 2.04, N 2.09, N 2.18", "guest_moves_Å": 4.3, "film's_largest_move_Å": 1.4, "lesser_sites_passed": 1}, {"top_eV": 1.75, "neighbours_at_the_top_Å": "N 2.00, N 2.21, N 2.36, N 2.38", "next_site_eV": 1.66, "neighbours_there_Å": "N 2.02, N 2.16, N 2.21", "guest_moves_Å": 1.3, "film's_largest_move_Å": 0.3}], "film's_bonds_changed_at_the_end": {"broken": {"B–N": 1}, "made": {"Si–N": 1}}, "lasting_change_in_the_film_eV": -0.46}}, "cell 3": {"search": "178 pulls and 13 bands met 80 sites and 15 converged saddles, in 5,927 force calls, of which the last 3,917 gained little or nothing.", "r²SCAN": {"lowest_site": {"film's_bonds_changed": {"broken": {"N–H": 1}, "made": {"B–H": 1}}, "neighbours_Å": "H 1.80, N 2.05, N 2.13, N 2.17, N 2.27", "guest's_Bader_charge_e": 1.36, "cell's_moment_μB": 4.0, "guest's_Hirshfeld_moment_μB": 3.42, "highest_filled_level": {"over_the_film's_valence_edge_eV": 0.39, "share_on_the_guest": 0.55}, "lowest_empty_level": {"over_the_film's_valence_edge_eV": 1.94, "share_on_the_guest": 0.57}, "film's_strain_energy_eV": 4.21, "atoms_within_3.6_Å_of_the_guest_xyz": "H 1.21 0.75 1.10; N -1.16 0.99 1.37; N 0.18 0.93 -1.91; N 1.25 -1.77 -0.14; N -2.19 -0.41 -0.44; B 0.19 -2.33 0.72; Si -2.32 1.32 0.10; B 2.04 1.67 1.56; N -0.28 -1.66 -2.57; Si -2.44 -1.83 0.66; B -2.11 0.24 2.32; N -1.67 2.55 -0.91; N -1.88 -1.21 2.26; Si 0.24 -0.13 -3.19; Si 1.02 -2.47 -1.79; Si -0.27 2.51 -1.99; C -1.14 -3.08 0.38; Si -0.48 2.28 2.37; B 2.67 -2.14 0.21; B -0.67 -1.73 2.90; N 0.35 -2.71 2.18; B 2.08 2.73 -0.81; N 2.76 2.20 0.35"}, "highest_top": {"distance_from_the_lowest_site_Å": 8.3, "film's_bonds_changed_since_then": {"broken": {"B–N": 1}, "made": {"Si–N": 1}}, "neighbours_Å": "N 1.99, N 2.26, N 2.42, N 2.55, Si 2.59", "guest's_Bader_charge_e": 1.3, "cell's_moment_μB": 4.0, "guest's_Hirshfeld_moment_μB": 3.78, "lowest_empty_level": {"over_the_film's_valence_edge_eV": 0.46, "share_on_the_guest": 0.69}, "film's_strain_energy_eV": 4.35, "atoms_within_3.6_Å_of_the_guest_xyz": "N -0.18 -1.11 1.63; N -0.94 1.25 -1.63; N -0.15 2.21 0.99; N -2.22 0.81 0.97; Si -1.51 2.09 -0.18; H 0.21 -2.80 -0.13; Si -1.74 -0.71 2.16; N -1.81 -1.59 -1.60; Si -1.89 -0.06 -2.37; B 0.51 -2.39 1.86; Si -1.29 1.78 2.29; N 0.55 -3.24 0.71; B -2.82 -1.95 -0.62"}, "hops": [{"top_eV": 2.23, "neighbours_at_the_top_Å": "N 2.01, N 2.21, N 2.51, N 2.58, C 2.67, Si 2.71", "next_site_eV": 2.05, "neighbours_there_Å": "N 2.06, C 2.17, N 2.27, N 2.42, Si 2.48, N 2.51", "guest_moves_Å": 4.6, "film's_largest_move_Å": 1.1, "lesser_sites_passed": 2}, {"top_eV": 2.47, "neighbours_at_the_top_Å": "N 2.00, N 2.19, N 2.55, C 2.58, Si 2.59", "next_site_eV": 1.74, "neighbours_there_Å": "N 2.00, N 2.11, N 2.39", "guest_moves_Å": 2.9, "film's_largest_move_Å": 1.7}, {"top_eV": 2.6, "neighbours_at_the_top_Å": "N 1.99, N 2.26, N 2.42, N 2.55, Si 2.59", "next_site_eV": 2.31, "neighbours_there_Å": "N 1.96, N 2.18, N 2.33, N 2.63", "guest_moves_Å": 3.8, "film's_largest_move_Å": 1.2, "lesser_sites_passed": 1}, {"top_eV": 2.56, "neighbours_at_the_top_Å": "N 1.91, N 2.11, H 2.21", "next_site_eV": 1.14, "neighbours_there_Å": "N 1.96, N 2.07, N 2.08, N 2.63", "guest_moves_Å": 1.6, "film's_largest_move_Å": 1.8}, {"top_eV": 1.85, "neighbours_at_the_top_Å": "N 2.01, N 2.16, N 2.23, N 2.63", "next_site_eV": 1.69, "neighbours_there_Å": "N 2.17, N 2.19, N 2.23, N 2.35, N 2.63", "guest_moves_Å": 1.3, "film's_largest_move_Å": 0.3}], "film's_bonds_changed_at_the_end": {"broken": {"B–N": 1}, "made": {"Si–N": 1}}, "lasting_change_in_the_film_eV": 0.18}}}, "doubts": ["Some of these results are doubtful; see the notes after them."], "notes_on_the_results": {"doubts": ["At the lowest site in cell 1, the guest binds to or undoes a flaw of the cell's own (C with 3 bonds, N with 4 bonds, Si with 3 bonds, Si with 5 bonds), which may hold some of the charge, and may be rarer in a real film.", "At the highest top in cell 2, in PBEsol, a hole lies in the film, or in a new bond between its anions.", "At the lowest site in cell 2, the guest binds to or undoes a flaw of the cell's own (N with 2 bonds), which may hold some of the charge, and may be rarer in a real film."]}, "run_times": ["further relaxations at one charge, in r²SCAN at the searches' cutoff, in our DFT code, 3 runs (125 atoms): 113 to 176 s each on one H100.", "a stretch of the search for hops, in r²SCAN at the searches' cutoff, in our DFT code, 6 runs (125 atoms): 726 to 3,141 s each on one H100.", "searches for saddles and their ends with a learned potential, and not DFT, 2 runs (125 atoms): 578 to 601 s each on one shared H100.", "saddles from proposed paths, in r²SCAN at the searches' cutoff, in our DFT code (125 atoms): 537 s on one H100.", "single points in r²SCAN, with the search for lower states, in our DFT code, 12 runs (124 to 125 atoms): 118 to 575 s each on 8 vCPUs (AMD EPYC 9755).", "single points in r²SCAN, then r²SCAN+rVV10, then PBEsol, with the search for lower states, in our DFT code, 8 runs (125 atoms): 197 to 336 s each on 8 vCPUs (AMD EPYC 9755).", "single points in HSE06, then DD-PBE0, with the search for lower states, in our DFT code, 8 runs (125 atoms): 29 to 45 s each on one H100.", "relaxations of the film with the guest taken out, in r²SCAN at the searches' cutoff, in our DFT code, 3 runs (124 atoms): 283 to 617 s each on 4 vCPUs (AMD EPYC 9755).", "bands that could complete a lower chain, in r²SCAN at the searches' cutoff, in our DFT code, 3 runs (125 atoms): 67 to 138 s each on one H100."]}